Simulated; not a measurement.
{"formula": "Mg6Pd5Pt", "space_group": "Cmmm", "property": "Bader charges", "method": {"name": "r²SCAN, with Bader's analysis of the density", "program": "our DFT code", "known_error": "In our tests on over 100 crystals, our DFT code's and VASP's mean charges of an element differed by 0.01 e in the median, and by about 0.3 e at most, in perchlorates, where our DFT code's match a calculation with all the electrons."}, "notes": ["Sites are numbered by element in the order of the structure's list, and are given only where an element's atoms differ by 0.05 e or more.", "A Bader charge is not an oxidation state: in a salt it's usually smaller, and in an alloy it also counts how the atoms share the space.", "Our own script averages the atoms' charges, and gives any maximum of the density on a bond between two like atoms of a non-metal or metalloid to those atoms.", "Electrons between the atoms, as in an electride, count as an atom's unless the density has a maximum there.", "The values leave out spin–orbit coupling."], "structure": {"cell": {"a": 4.529, "b": 13.593, "c": 6.098}, "sites": [["Mg", "4k", 0, 0, 0.2517], ["Mg", "8n", 0, 0.3344, 0.2512], ["Pd", "2b", 0.5, 0, 0], ["Pd", "4i", 0, 0.1681, 0], ["Pd", "4j", 0, 0.168, 0.5], ["Pt", "2c", 0.5, 0, 0.5]], "relaxed_in": "r²SCAN", "starting_structure": "a calculated one from the Alexandria database"}, "values": {"mean_charges_e": {"Mg": 1.59, "Pd": -1.49, "Pt": -2.1}, "charges_of_unlike_sites_e": {"Pd1": -1.45, "Pd2": -1.56, "Pd3": -1.44}, "mean_basin_volumes_Å3": {"Mg": 5.4, "Pd": 25.2, "Pt": 29.0}}, "ground_state": {"method": "r²SCAN", "program": "our DFT code", "energy_above_hull_meV_per_atom": 0, "magnetic_order": "none"}, "run_times": {"this_property": ["Our DFT code, r²SCAN single point with Bader charges (12 atoms, 480 k-points): 13 s on 16 vCPUs (AMD EPYC)."]}}